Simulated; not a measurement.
{"formula": "Ta2Ga3Al", "space_group": "C2/m", "property": "optical response and colour of a metal", "method": {"name": "r²SCAN", "program": "dft", "known_error": "In our tests on 21 metals, its reflectance near 633 nm missed the measured one by 4 percentage points in the median, but by 19 to 28 in copper, TiN and AuAl₂, and in an earlier test by 38 in VN."}, "notes": ["The spectrum is that of independent particles, without local fields or spin–orbit coupling. The free electrons' damping isn't calculated, but taken as 0.1 eV. The transitions between bands are smeared by 0.1 eV, and their lifetimes, which would smooth peaks and dips, are left out.", "A reflectance is a flat surface's at normal incidence, and the colour is that of its mirror reflection in daylight. They and ε are means over polarisations. The film is free-standing and has that mean ε, and the sunlight is AM1.5G. The sphere is far smaller than the wavelength, and a value for a range is a mean over photon energy.", "The lowest plasmon is taken as the first energy at which ε₁ rises through zero with an ε₂ under 2, or under 5 if that zero is sharp. The strongest peak of energy loss can lie far higher. Over 8 eV ε₁ often grazes zero, so the plasmon can be many eV wide, and another zero could have counted. Its energy hasn't been tested against measurement."], "structure": {"cell": {"a": 12.27, "b": 3.787, "c": 10.62, "beta": 124.02}, "sites": [["Ta", "4i", 0.007, 0, 0.3675], ["Ta", "4i", 0.3122, 0, 0.6296], ["Ga", "4i", 0.0677, 0, 0.1419], ["Ga", "4i", 0.26, 0, 0.8595], ["Ga", "4i", 0.4057, 0, 0.1415], ["Al", "4i", 0.3619, 0, 0.398]], "relaxed_in": "r²SCAN", "starting_structure": "a calculated one from the Alexandria database"}, "values": {"unscreened_plasma_energy_of_free_electrons_eV": 3.39, "least_unscreened_plasma_energy_over_polarisations_eV": 1.99, "polarisation_of_plasmon_and_onset": "in the direction in which the crystal conducts best", "lowest_plasmon_eV": 17.36, "interband_onset_eV": null, "reflectance_percent": {"450 nm": 53, "550 nm": 54, "633 nm": 54, "650 nm": 54}, "permittivity_at_633_nm": {"ε1": 7.4, "ε2": 25}, "interband_ε2": {"0.5 eV": 52, "0.75 eV": 43, "1 eV": 32, "1.25 eV": 27, "1.5 eV": 27, "2 eV": 25, "3 eV": 22, "5 eV": 13}, "colour_CIELAB": {"L*": 78, "a*": 0, "b*": 1, "C*": 1}, "sunlight_absorbed_by_an_opaque_piece_percent": 43, "daylight_through_a_10_nm_film_percent": 18, "width_of_hyperbolic_range_eV": 0.0, "absorption_of_a_small_sphere_in_water_um2_per_um3": {"400 to 700 nm": 10, "700 to 1350 nm": 4.2}, "mean_interband_ε2_from_800_to_2500_nm": 35}, "ground_state": {"method": "r²SCAN", "program": "dft", "energy_above_hull_meV_per_atom": 120, "magnetic_order": "none"}, "notes_on_the_results": {"notes": ["The free electrons' plasma energy is 3.39 eV (4.3 along b, 3.5 along a and 2.0 perpendicular to the ab plane). The plasmon is given for light polarised in the direction in which the crystal conducts best. That polarisation's ε₁ first rises through zero at 1.15 eV, but with an ε₂ of 30 that is too damped to count as a plasmon. The lowest zero that is sharp, or has little loss, is the plasmon at 17.36 eV.", "For light polarised in the direction in which the crystal conducts best, the ε₂ of the transitions between bands is already over 1 at 0.3 eV, the lowest energy that is looked at, so no onset is given. A clear window, in which it stays under 1 just above the plasmon, is looked for only where the plasmon lies under 5 eV.", "At 633 nm, depending on the polarisation, the reflectance runs from 51 to 56%, a contrast of 5 points.", "The absorption of a small sphere of it in water has no strong, clear peak between 0.5 and 5 eV, but rises to 42 μm² per μm³ by 5 eV. The sphere's plasmon needs ε₁ near −3.5 and a small ε₂.", "From 0.3 eV, the lowest energy that is looked at, to 1.15 eV, ε₁ is negative for one polarisation and positive for another, and that is the widest of several such stretches. But to count as hyperbolic it has to be larger in size than ε₂ in both, and no such range is 0.05 eV wide. Within that stretch it comes nearest at 0.44 eV, where ε is −70 + 84i along b and 33 + 38i nearly perpendicular to the ab plane."]}, "run_times": {"this_property": ["r²SCAN single point with independent-particle optics (12 atoms, 320 k-points, 151 bands, k·p interpolation between the k-points): 53 s on 16 vCPUs (AMD EPYC)."]}}